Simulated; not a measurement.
{"formula": "LaIn3S6", "space_group": "P2_1/m", "property": "electronic permittivity and Born charges", "method": {"name": "HSE06 perturbation theory, with the ions held, on the structure from r²SCAN", "program": "dft", "known_error": "In our tests of HSE06 on 19 crystals without moments, the electronic permittivity was typically 2% from the measured one, and at worst 35% too low."}, "notes": ["The indices and the reflectance, at normal incidence, hold well below the gap and above the vibrations, and the polarisability is by Clausius and Mossotti's relation. A single permittivity is a mean over directions, and the single index and the reflectance follow from the mean electronic permittivity. The principal indices are listed lowest first, and the birefringence is their spread.", "Tensors have x along a and y in the plane of a and b, and a Born tensor is that of the atom at its site's listed position, with a row for each direction of the field. An element's sites are numbered in the structure's order.", "The structure's stability wasn't tested in HSE06.", "The remaining notes are on the crystal's structure and ground state.", "The gap in r²SCAN is typically 20 to 30% too narrow, by our tests."], "caution": "Some of these results are doubtful; see the notes after them.", "values": {"electronic_permittivity": 7.17, "refractive_index": 2.68, "principal_refractive_indices": [2.608, 2.708, 2.718], "birefringence": 0.111, "reflectance_below_the_gap": 0.208, "electronic_polarisability_Å3_per_formula_unit": 36.4, "electronic_permittivity_tensor": [[7.33, 0, 0.04], [0, 7.39, 0], [0.04, 0, 6.8]], "born_charges_e": [{"site": "La", "mean": 4.1, "tensor": [[4.21, 0, -0.19], [0, 4.34, 0], [0.18, 0, 3.75]]}, {"site": "In1", "mean": 3.71, "tensor": [[3.65, 0, 0.45], [0, 4.12, 0], [0.85, 0, 3.36]]}, {"site": "In2", "mean": 3.93, "tensor": [[3.61, 0, -0.28], [0, 4.18, 0], [-0.64, 0, 4.0]]}, {"site": "In3", "mean": 3.72, "tensor": [[3.91, 0, 0.58], [0, 3.96, 0], [0.23, 0, 3.27]]}, {"site": "S1", "mean": -2.08, "tensor": [[-2.09, 0, -0.29], [0, -2.38, 0], [-0.29, 0, -1.77]]}, {"site": "S2", "mean": -2.44, "tensor": [[-3.08, 0, -0.29], [0, -2.42, 0], [-0.04, 0, -1.81]]}, {"site": "S3", "mean": -2.68, "tensor": [[-2.55, 0, 0.47], [0, -2.42, 0], [0.39, 0, -3.06]]}, {"site": "S4", "mean": -2.74, "tensor": [[-3.16, 0, -0.32], [0, -2.98, 0], [-0.24, 0, -2.07]]}, {"site": "S5", "mean": -2.7, "tensor": [[-1.98, 0, 0.11], [0, -3.06, 0], [0.05, 0, -3.07]]}, {"site": "S6", "mean": -2.82, "tensor": [[-2.52, 0, -0.25], [0, -3.33, 0], [-0.5, 0, -2.61]]}]}, "structure": {"cell": {"a": 11.044, "b": 3.921, "c": 11.359, "beta": 113.07}, "sites": [["La", "2e", 0.2094, 0.25, 0.0591], ["In", "2e", 0.3331, 0.25, 0.4487], ["In", "2e", 0.6015, 0.25, 0.1705], ["In", "2e", 0.9814, 0.25, 0.7028], ["S", "2e", 0.1028, 0.25, 0.4513], ["S", "2e", 0.2389, 0.25, 0.7923], ["S", "2e", 0.5585, 0.25, 0.3928], ["S", "2e", 0.5801, 0.25, 0.9246], ["S", "2e", 0.7555, 0.25, 0.7307], ["S", "2e", 0.9634, 0.25, 0.1074]], "relaxed_in": "r²SCAN", "starting_structure": "a calculated one from the Alexandria database"}, "ground_state": {"method": "r²SCAN", "program": "dft", "energy_above_hull_meV_per_atom": 31, "magnetic_order": "none"}, "notes_on_the_results": {"notes": ["Those differ slightly, which adds to the error of any difference between the runs, and can by itself fail a check.", "The field's k-mesh was a little too coarse. So HSE06's response is corrected by two thirds of the change that r²SCAN shows from that mesh to a converged one, since HSE06's electronic permittivity changed by about that share in our tests. Uncorrected, the mean electronic permittivity is 7.01.", "Where the gap without exact exchange is narrow or closed, as it is here, HSE06's electronic permittivity can be far off."]}, "run_times": {"this_property": ["HSE06 single point (20 atoms, 15 k-points): 30 s on 16 vCPUs (Intel Xeon).", "HSE06 DFPT permittivity and Born charges with their ground state (20 atoms, 15 k-points): 11 min on 32 vCPUs (Intel Xeon).", "r²SCAN DFPT permittivity and Born charges with their ground state (20 atoms, 15 k-points): 2.2 min on 16 vCPUs (Intel Xeon).", "r²SCAN DFPT permittivity and Born charges with their ground state (20 atoms, 40 k-points, 120-point k-mesh for the density and further k-points of its own for the field's response): 2.3 min on 16 vCPUs (AMD EPYC).", "Together these used 7.4 vCPU-hours."]}}